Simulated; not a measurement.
{"formula": "PbO", "space_group": "P4/nmm", "property": "large polarons", "method": {"name": "r²SCAN+rVV10, by Fröhlich's model and Feynman's solution of it, from the band masses, the Born charges and the vibrations at Γ, with the response to a field in r²SCAN", "program": "dft", "known_error": "In our tests on six simple semiconductors and halides, the electrons' coupling lay within 20% of the value that follows from measurements in five (listed by Devreese, arXiv:cond-mat/0004497) and was half of it in CuCl (whose measured phonon we took from memory), and holes, edges of d or f bands and compounds of Pb, Bi or Po weren't tested."}, "notes": ["Spin–orbit coupling is left out. Where an edge is made of the levels of Pb, other than s levels, it can change that carrier's mass severalfold, and the other values change with the mass.", "Masses are in electron masses, at the polar phonons' energy from each band edge, and α is the Fröhlich coupling. The model leaves out short-range forces, which can trap a carrier whatever its α.", "The remaining notes are on the crystal's structure and ground state.", "The gap in r²SCAN+rVV10 is typically 20 to 30% too narrow, by our tests."], "caution": "Some of these results are doubtful; see the notes after them.", "values": {"electron_frohlich_coupling": 0.901, "electron_polaron_binding_meV": 50, "electron_polaron_mass_m_e": 0.39, "hole_frohlich_coupling": 3.05, "hole_polaron_binding_meV": 173, "hole_polaron_mass_m_e": null, "mean_longitudinal_polar_phonon_meV": 54}, "structure": {"origin_choice": 2, "cell": {"a": 3.978, "c": 5.012}, "sites": [["Pb", "2c", 0.25, 0.25, 0.2363], ["O", "2a", 0.75, 0.25, 0]], "relaxed_in": "r²SCAN+rVV10", "starting_structure": "a measured one from the Crystallography Open Database"}, "ground_state": {"method": "r²SCAN+rVV10", "program": "dft", "energy_above_hull_meV_per_atom": 0, "magnetic_order": "none"}, "notes_on_the_results": {"notes": ["ε∞ is 6.03 and ε₀ is 15.8, and 1/ε∞ − 1/ε₀, as a mean over directions, is 0.0990. The longitudinal polar modes that screen most lie between 43 and 60 meV.", "Electrons, at M: the conductivity mass is 0.33, and α uses ⟨√m⟩² = 0.33, over 2 bands. Summed over the polar modes, α is 0.90, and with a mean phonon of 54 meV the length √(ħ/2mω) is 14.5 Å. The polaron is bound by 49.6 meV, and its mass is 0.39.", "Holes, at Γ: the conductivity mass is 2.1, and α uses ⟨√m⟩² = 3.6. Summed over the polar modes, α is 3.05, and with a mean phonon of 55 meV the length √(ħ/2mω) is 4.4 Å. The polaron is bound by 173 meV, and its mass is 4.4. With the band's anisotropy, the coupling adds to the polaron's mass, to first order, as α = 3.65 would in a round band. By direction and band, the masses run from about 1.1 to 6.4 or more, so one mass stands for them only roughly. So heavy a carrier, with so short a length, may really be a small polaron, which this model doesn't describe. The band is no ellipsoid, and by a rough estimate its warping could change the polaron's mass by over a fifth. So the polaron's mass counts as no value.", "Each band within 0.12 eV of an edge is calculated out to 0.4 Å⁻¹ from it, and interpolated smoothly between the calculated directions. The conductivity mass is from the carriers' mean squared speed in those bands, by Boltzmann's weights. Their kT is set to two fifths of the phonons' energy, so that a parabolic band's current would be carried at that energy.", "For the coupling and the range of masses, a band is taken as a parabola in each direction, which understates α and the polaron's mass where it flattens further out. Where it doesn't reach the phonons' energy, the parabola is fitted where it comes nearest to that, and is rough. In the coupling, a split-off band counts by its Boltzmann factor at 300 K, or is left out if it's over 0.04 eV away and flat in some direction. A polaron's mass is the conductivity mass times the factor that Feynman's whole solution gives for the ellipsoid that best fits its band.", "With so narrow a calculated gap, ε∞ and a light band's mass can be far off, and the polarons' values with them."]}, "run_times": {"this_property": ["r²SCAN+rVV10 finite-difference Γ-point phonons with their ground state (4 atoms, 192 k-points): 45 s on 4 vCPUs (Intel Xeon).", "r²SCAN DFPT permittivity and Born charges with their ground state (4 atoms, 192 k-points, 384-point k-mesh for the field's response in a reduced basis): 35 s on 4 vCPUs (AMD EPYC).", "r²SCAN+rVV10 single point with band energies, 2 runs (4 atoms, 108 k-points, bands at 49 k-points): 3 to 4 s each on 4 vCPUs (Intel Xeon).", "Together these used 5.8 vCPU-minutes."]}}